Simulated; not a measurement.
{"formula": "LaInPO", "space_group": "R-3m", "property": "Seebeck coefficient against doping and temperature", "of": {"carriers": "holes"}, "method": {"name": "Boltzmann equation at a constant relaxation time, on HSE06's bands with spin–orbit coupling, as our own script fitted them to its levels and r²SCAN's", "program": "The DFT code and BoltzTraP2 26.3.1", "known_error": "In our only tests with gaps over 1 eV in r²SCAN, on three oxides and TiCoSb, whose gaps reach 2.2 eV, it fell short of all 14 measured coefficients, typically by a third."}, "notes": ["BoltzTraP2 interpolated the bands from 245 k-points that symmetry leaves distinct, and misses further points near the edges by about 1 meV.", "Each mass is that of one parabolic band with as many holes and the same conductivity or Seebeck coefficient.", "The values without an axis are for grains of all orientations side by side.", "While one sign of carrier conducts, the coefficient depends on how the relaxation time changes with energy, and not on its length. The second set of values has scattering in proportion to the density of states, which in doped crystals missed measurements by more, nearly always falling short, and sometimes had the wrong sign.", "The highest power factor is sought among the dopings of 10¹⁷ to 10²¹ per cm³ that give the coefficient the carriers' own sign, and leave the Fermi level within 0.5 eV of the gap.", "Doping only moves the Fermi level in the static crystal's bands, which is crude at 10²¹ per cm³. Phonon drag and polarons are left out, and whether the crystal can be so doped or so heated isn't calculated.", "The remaining notes are on the crystal's structure and ground state.", "The gap in r²SCAN is typically 20 to 30% too narrow, by our tests."], "values": {"net_doping_per_cm3": [1e+18, 1e+19, 1e+20, 1e+21], "seebeck_coefficient_microvolt_per_K": {"300 K": [600, 402, 207, 55], "600 K": [676, 478, 282, 105], "900 K": [722, 524, 327, 142]}, "seebeck_coefficient_with_scattering_by_density_of_states_microvolt_per_K": {"300 K": [566, 368, 174, 49], "600 K": [654, 456, 262, 118], "900 K": [716, 518, 322, 152]}, "seebeck_coefficient_by_axis_microvolt_per_K": {"a": {"300 K": [654, 456, 260, 96], "600 K": [734, 535, 337, 141], "900 K": [768, 570, 371, 170]}, "c": {"300 K": [575, 376, 179, -30], "600 K": [618, 419, 219, -9], "900 K": [639, 440, 240, 15]}}, "conductivity_over_relaxation_time_1e18_per_ohm_m_s": {"300 K": [0.016, 0.16, 1.6, 11], "600 K": [0.013, 0.13, 1.3, 10], "900 K": [0.012, 0.12, 1.2, 10]}, "conductivity_over_relaxation_time_by_axis_1e18_per_ohm_m_s": {"a": {"300 K": [0.0078, 0.078, 0.83, 11], "600 K": [0.01, 0.1, 1.0, 12], "900 K": [0.011, 0.11, 1.1, 13]}, "c": {"300 K": [0.034, 0.34, 3.1, 11], "600 K": [0.02, 0.2, 1.8, 7.5], "900 K": [0.013, 0.12, 1.2, 5.6]}}, "fermi_level_below_the_valence_band_top_eV": {"300 K": [-0.13, -0.07, 0.0, 0.12], "600 K": [-0.3, -0.18, -0.06, 0.11], "900 K": [-0.49, -0.31, -0.13, 0.1]}, "conductivity_mass_in_electron_masses": {"300 K": [1.7, 1.7, 1.8, 2.6], "600 K": [2.1, 2.1, 2.2, 2.7], "900 K": [2.4, 2.4, 2.4, 2.7]}, "seebeck_mass_in_electron_masses": {"300 K": [2.3, 2.3, 2.2, 1.9], "600 K": [2.1, 2.1, 2.0, 1.9], "900 K": [2.0, 2.0, 2.0, 1.9]}, "highest_power_factor_over_relaxation_time_1e10_W_per_m_K2_s": {"300 K": 7.1, "600 K": 14, "900 K": 21}, "doping_at_that_power_factor_per_cm3": {"300 K": 2e+20, "600 K": 4e+20, "900 K": 8e+20}, "seebeck_coefficient_at_that_power_factor_microvolt_per_K": {"300 K": 167, "600 K": 170, "900 K": 162}, "gap_of_these_bands_eV": 2.4}, "structure": {"cell": {"a": 4.064, "c": 36.991}, "sites": [["La", "6c", 0, 0, 0.2077], ["In", "6c", 0, 0, 0.0377], ["P", "6c", 0, 0, 0.4022], ["O", "6c", 0, 0, 0.1428]], "relaxed_in": "r²SCAN", "starting_structure": "a guess, made by putting other elements into another crystal's structure, and relaxing or resizing it with learned potentials"}, "ground_state": {"method": "r²SCAN", "program": "dft", "energy_above_hull_meV_per_atom": 0, "magnetic_order": "none"}, "notes_on_the_results": {"notes": ["The bands are r²SCAN's, corrected by a fit to HSE06's own levels at 65 k-points. Near the edges the fit misses a point that is left out of it by about 24 meV, on average.", "The bands have a gap of 2.40 eV, against a gap of 1.90 eV in r²SCAN with spin–orbit coupling. HSE06 places f bands only roughly, so these results would be unreliable if the narrow f bands of La lay near a band edge, which this calculation doesn't tell.", "Within 0.3 eV of their top, the valence bands have maxima at the zone-boundary point k = (0, 0, 1.5) (one valley). Here k is in the reciprocal axes of the conventional cell. Near the conduction band's bottom the fit misses one of HSE06's own levels by 38 meV. Valleys with a barrier of under 15 meV between them count as one."]}, "run_times": {"this_property": ["r²SCAN+SOC single point with band energies, 4 runs (8 atoms, 64 k-points): from 9 s (bands at 31 k-points) to 26 s (bands at 162 k-points) on 16 vCPUs (AMD EPYC), summing to 59 s.", "r²SCAN+SOC single point with band energies, 3 runs (8 atoms, 64 k-points): from 19 s (bands at 8 k-points) to 24 s (bands at 3 k-points) on 4 vCPUs (Intel Xeon), summing to 62 s.", "Gaussian-process model of a hybrid's correction to the bands, 5 runs: 1 to 2 s each on 4 vCPUs (Intel Xeon), summing to 7 s.", "HSE06+SOC single point with band energies, 4 runs (8 atoms, 49 k-points, light settings): from 84 s (bands at 13 k-points) to 1.8 min (bands at 18 k-points) on 16 vCPUs (AMD EPYC), summing to 6.2 min.", "BoltzTraP2, band interpolation and Boltzmann transport (8 atoms, 10 bands, 245 irreducible k-points): 11 s on 4 vCPUs (Intel Xeon).", "BoltzTraP2, band interpolation and search for valleys (8 atoms, 10 bands, 245 irreducible k-points): 11 s on 4 vCPUs (Intel Xeon).", "Together these used 2.0 vCPU-hours."]}}